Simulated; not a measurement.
{"formula": "GdOsRhSi2", "space_group": "I-4m2", "property": "Mössbauer parameters", "of": {"nucleus": "155Gd"}, "method": {"name": "r²SCAN", "program": "dft", "known_error": "In our tests its isomer shifts missed 17 measured ones by 0.02 mm/s on average, of a range of 0.7."}, "notes": ["The parameters are for atoms at rest. Velocities are for the γ ray of 86.5 keV. The coupling is eQVzz, for the ground level's tabulated quadrupole moment Q of +1270 mb (Stone, IAEA, INDC(NDS)-0833, 2021).", "The isomer shift is against a source in SmPd₃, from the density at the nucleus by a straight line that is fitted to the measured shifts of 17 sites. Thirteen of those sites are in closely related silicides, and none is in an oxide. In our tests on three metals, Vzz was 0.4 to 1.6 times the measured one.", "Spin–orbit coupling is left out, which can move the gradients at and beside Gd and Os. In our tests it moved some heavy elements' by next to nothing, and Bi's in Bi₂Se₃ by over half.", "The gradients are those of the magnetic state, whose order, uneven filling of the orbitals or slight distortion can give a site a gradient or an asymmetry that the structure's symmetry forbids.", "The remaining notes are on the crystal's structure and ground state.", "r²SCAN can choose the wrong magnetic order in a metal."], "values": {"sites": {"Gd": {"isomer_shift_mm_per_s": 0.5, "quadrupole_coupling_mm_per_s": -5.99, "Vzz_1e21_V_per_m2": -13.6, "asymmetry": 0.0, "Vzz_axis": "along c"}}}, "structure": {"cell": {"a": 4.127, "c": 9.787}, "sites": [["Gd", "2a", 0, 0, 0], ["Os", "2c", 0, 0.5, 0.25], ["Rh", "2d", 0, 0.5, 0.75], ["Si", "4e", 0, 0, 0.3719]], "relaxed_in": "r²SCAN", "starting_structure": "a calculated one from the Open Quantum Materials Database"}, "ground_state": {"method": "r²SCAN", "program": "dft", "energy_above_hull_meV_per_atom": 0, "magnetic_order": "antiferromagnetic"}, "notes_on_the_results": {"notes": ["No hyperfine field is given, since in our tests at Eu and Gd its contact part was 3 to 8 times the whole measured field."]}, "run_times": {"this_property": ["r²SCAN single point with electric field gradients, 2 runs (10 atoms, spin-polarised): 91 s (1,152 k-points) and 2.8 min (2,688 k-points) on 16 vCPUs (AMD EPYC)."]}}